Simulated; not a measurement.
{"formula": "Y6ReO12", "space_group": "R-3", "property": "effective masses", "method": {"name": "r²SCAN without spin–orbit coupling or phonons, as the bare bands' conductivity masses, averaged over each edge's carriers at 300 K", "program": "The DFT code and BoltzTraP2 26.3.1"}, "notes": ["A carrier's mass is the harmonic mean over directions.", "The distance to the next band is the least at one k-point, among the states within 0.1 eV of the edge.", "A density-of-states mass is that of one band with both spins which would hold as many carriers.", "Spin–orbit coupling on its heavy atoms can change the masses markedly.", "The moments are held in their order, which a real crystal may have lost at 300 K. Another order, even of nearly the same energy, can halve or double a heavy mass.", "Coordinates of k are in the reciprocal axes of the conventional cell.", "The remaining notes are on the crystal's structure and ground state.", "The magnetic orders were compared without spin–orbit coupling, which is strong on Re, and can change which is lowest.", "r²SCAN can choose the wrong magnetic order, or give one to a crystal that really has none."], "caution": "Some of these results are doubtful; see the notes after them.", "structure": {"cell": {"a": 9.765, "c": 9.3}, "sites": [["Y", "18f", 0.0422, 0.2542, 0.6446], ["Re", "3a", 0, 0, 0], ["O", "18f", 0.0322, 0.2237, 0.4004], ["O", "18f", 0.0387, 0.1842, 0.89]], "relaxed_in": "r²SCAN", "starting_structure": "a calculated one from the Open Quantum Materials Database"}, "values": {"electron_mass_mₑ": 5.7, "electron_masses_by_direction_mₑ": {"in the ab plane": 6.5, "along c": 4.4}, "electron_density_of_states_mass_mₑ": 5.6, "effective_density_of_conduction_states_at_300_K_per_cm3": 3.3e+20, "conduction_bottom_at": "zone-boundary point k = (0.5, 0, 0.5)", "distance_to_the_next_conduction_band_of_its_spin_eV": 0.0, "distance_to_the_conduction_bottom_of_the_other_spin_eV": 0.33, "hole_mass_mₑ": 13, "hole_masses_by_direction_mₑ": {"in the ab plane": 28, "along c": 6.0}, "hole_density_of_states_mass_mₑ": 13, "effective_density_of_valence_states_at_300_K_per_cm3": 1.2e+21, "valence_top_at": "zone-boundary point k = (0.5, 0, 0.5)", "distance_to_the_next_valence_band_of_its_spin_eV": 1.83, "distance_to_the_valence_top_of_the_other_spin_eV": 1.89}, "ground_state": {"method": "r²SCAN", "program": "dft", "energy_above_hull_meV_per_atom": 0, "magnetic_order": "ferromagnetic", "kind_of_order_is_decided_in_this_method": false}, "notes_on_the_results": {"notes": ["The gap of these bands, 0.47 eV, is well under HSE06's, 1.66, but HSE06 can overstate the gaps of such compounds, so either may be the nearer.", "The real crystal may be a metal, without these band edges.", "The remaining notes are on the crystal's structure and ground state.", "The magnetic order is undecided, since the lowest states are too close to rank with confidence.", "Without a U, the gap in r²SCAN of a compound with moments on an open d shell can be several times too narrow."], "on_the_method": {"known_error": "We have no test on magnets or on bands as narrow as its electrons' and holes', whose masses depend strongly on the functional, and whose real carriers often hop as small polarons."}}, "run_times": {"this_property": ["r²SCAN single point with band energies, 5 runs (19 atoms, 160 k-points, spin-polarised): from 10 s (bands at 46 k-points) to 33 s (bands at 320 k-points) on 16 vCPUs, summing to 2.1 min.", "BoltzTraP2, band interpolation and Boltzmann transport (19 atoms, 5 bands, 314 irreducible k-points): 8 s on 4 vCPUs (AMD EPYC).", "Together these used 34 vCPU-minutes."]}}